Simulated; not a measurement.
{"formula": "PbFe2(P2O7)2", "space_group": "P-1", "property": "orbital make-up of the electronic states", "method": {"name": "r²SCAN+U (U = 2.5 eV on Fe), with Löwdin's projections of the states", "program": "our DFT code", "known_error": "In our tests on eleven compounds of Cr to Ni, VASP's U, which acts on other orbitals than our DFT code's, gave the d states 1 to 9 points more of the valence edge, in one made the lowest empty state another band's, and moved the d states' centre up by up to 0.4 eV and the anion's p down by up to 0.6 in the five where those were compared, while another choice of orbitals often changes a share by 10 to 60% of itself."}, "notes": ["Our DFT code projects the states on free atoms' orbitals, made orthogonal by Löwdin's method, and our own script averages over energy, so counts and shares are approximate.", "A shell's centre is the mean energy of the middle 80% of its filled states, over all its element's atoms, and its marks are the means around their 10% and 90% points. Its count includes its share of the bonds, so a formally empty shell has one too.", "What a shell has below the lowest energy that is counted, as in the 2s bands of N, O and F, is left out, so its count can be short.", "Energies are from the valence-band top, and states are counted down to −12 eV, or −17 for Pb 6s. A shell may have gaps between its marks, so its centre is a mean and needn't be a level. Weight in a distant band can pull a mark far out, and the centre too.", "The U lowers the filled states of the shell that it acts on and raises the empty ones, so these figures depend on its size.", "The shares of the highest filled and the lowest empty state are means over any states that are degenerate with them. Those within 0.3 eV can differ, since a flatter band nearby can outweigh that state.", "The rest of the states lies in shells that aren't named, such as most elements' outer s, or in no orbital, as between the atoms. Most metals' empty p shells aren't projected on, so their neighbours' counts and shares take in part of that weight.", "These states are calculated without spin–orbit coupling, which would split Pb 6p.", "The remaining notes are on the crystal's structure and ground state.", "In our tests on oxides, the gap in r²SCAN with a U missed measured ones by 0.5 eV on average, and was about as often too wide as too narrow.", "r²SCAN+U can choose the wrong magnetic order, or give one to a crystal that really has none."], "structure": {"cell": {"a": 4.819, "b": 7.146, "c": 7.888, "alpha": 89.71, "beta": 87.62, "gamma": 73.23}, "sites": [["Pb", "1a", 0, 0, 0], ["Fe", "1b", 0, 0, 0.5], ["Fe", "1e", 0.5, 0.5, 0], ["P", "2i", 0.0341, 0.3816, 0.2472], ["P", "2i", 0.3827, 0.2301, 0.7021], ["O", "2i", 0.0888, 0.198, 0.3501], ["O", "2i", 0.116, 0.6465, 0.9159], ["O", "2i", 0.1831, 0.0973, 0.7063], ["O", "2i", 0.191, 0.445, 0.6501], ["O", "2i", 0.3084, 0.4374, 0.2079], ["O", "2i", 0.3781, 0.8207, 0.4318], ["O", "2i", 0.4855, 0.2426, 0.8835]], "relaxed_in": "r²SCAN+U (U = 2.5 eV on Fe)", "starting_structure": "a measured one from the Crystallography Open Database"}, "values": {"filled_shells": {"Pb 6s": {"electrons_per_atom": 1.9, "centre_eV": -5.23, "lower_mark_eV": -7.5, "upper_mark_eV": -0.7}, "Pb 6p": {"electrons_per_atom": 0.7, "centre_eV": -3.58, "lower_mark_eV": -6.5, "upper_mark_eV": -1.5}, "Fe 3d": {"electrons_per_atom": 5.6, "centre_eV": -5.69, "lower_mark_eV": -7.6, "upper_mark_eV": -1.8}, "P 3p": {"electrons_per_atom": 1.1, "centre_eV": -5.4, "lower_mark_eV": -8.9, "upper_mark_eV": -2.2}, "O 2p": {"electrons_per_atom": 5.1, "centre_eV": -2.99, "lower_mark_eV": -7.0, "upper_mark_eV": -0.6}}, "shares_within_0.3_eV_of_the_valence_band_top_percent": {"O 2p": 89, "Fe 3d": 5, "Pb 6s": 3, "the rest": 2}, "shares_within_0.3_eV_of_the_conduction_band_bottom_percent": {"Fe 3d": 91, "O 2p": 7, "P 3p": 1, "the rest": 1}, "shares_of_the_highest_filled_state_percent": {"O 2p": 86, "Pb 6s": 9, "Fe 3d": 3, "the rest": 2}, "shares_of_the_lowest_empty_state_percent": {"Fe 3d": 94, "O 2p": 3, "Pb 6p": 1, "the rest": 1}}, "ground_state": {"method": "r²SCAN+U", "program": "our DFT code", "energy_above_hull_meV_per_atom": 0, "magnetic_order": "ferrimagnetic"}, "notes_on_the_results": {"notes": ["The remaining notes are on the crystal's structure and ground state.", "Its opposed Fe moments are equal, as in an antiferromagnet, and it counts as ferrimagnetic only because no symmetry relates their sites."]}, "run_times": {"this_property": ["Our DFT code, r²SCAN+U single point with density of states (21 atoms, 96 k-points, 672-point k-mesh for the density of states, spin-polarised): 1.9 min on 16 vCPUs (AMD EPYC)."]}}